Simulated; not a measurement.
{"formula": "LaSb3Te6", "space_group": "P2_1/m", "property": "point defect", "of": {"defect": "Mg on La's site"}, "method": {"name": "r²SCAN+rVV10 supercell at one k-point, searched from several starting structures in PBEsol, corrected for its size, and set against HSE06's band edges", "program": "VASP 6.6.1, with our DFT code for the band edges and the permittivity, and pydefect 0.10.1 for the correction", "known_error": "Twenty-four acceptors' levels were 0.26 eV from measured ones on average, and mostly too deep; formation energies were 0.5 eV off for Schottky and Frenkel pairs, nearly all in halides, and a like calculation of neutral oxygen vacancies was 0.8 eV off."}, "notes": ["Charges from +1 to −1 were calculated, in a supercell of 60 atoms whose images lie 12.9 Å apart. There, at one mean-value k-point, away from Γ, VASP relaxed nine defect structures with PBEsol, and then, with r²SCAN+rVV10, the best at each charge that the defect held. A relaxation stops, often at its first step in the second functional, once it is predicted to gain under 4 meV more in the first or 8 meV in the second, and that gain is counted. One that runs out of steps may have up to 50 meV left. The size correction (after Kumagai and Oba) uses a static permittivity of 23 to 55 by axis.", "Only the nearest neighbours are listed, so longer bonds may be left out.", "The remaining notes are on the crystal's structure and ground state.", "Without spin–orbit coupling, a narrow gap in r²SCAN+rVV10 of a compound of Sb, Te, Hg or Tl can be too wide as well as too narrow.", "With spin–orbit coupling a gap in r²SCAN+rVV10 is usually too narrow, so it needn't be nearer the real one than the gap without."], "caution": "Some of these results are doubtful; see the notes after them.", "structure": {"cell": {"a": 13.04, "b": 4.298, "c": 13.028, "beta": 109.71}, "sites": [["La", "2e", 0.1941, 0.25, 0.0425], ["Sb", "2e", 0.3466, 0.25, 0.4537], ["Sb", "2e", 0.6073, 0.25, 0.1432], ["Sb", "2e", 0.9508, 0.25, 0.6917], ["Te", "2e", 0.1286, 0.25, 0.476], ["Te", "2e", 0.2346, 0.25, 0.798], ["Te", "2e", 0.5659, 0.25, 0.3867], ["Te", "2e", 0.6013, 0.25, 0.9208], ["Te", "2e", 0.756, 0.25, 0.7456], ["Te", "2e", 0.9743, 0.25, 0.1141]], "relaxed_in": "r²SCAN+rVV10", "starting_structure": "a guess, made by putting other elements into a known structure and scaling its cell"}, "values": {"host_band_gap_eV": 0.83, "stable_charges": [0, -1], "transition_levels": [{"charges": "0/-1", "above_valence_band_eV": 0.01, "below_conduction_band_eV": 0.83, "kind": "shallow acceptor"}], "formation_energy_with_fermi_level_at_valence_band_top_eV": {"+1": 1.17, "0": 0.94, "-1": 0.94}, "formation_energy_with_fermi_level_in_mid_gap_eV": 0.53, "growth_for_these_energies": {"favours_the_defect": "most", "chemical_potentials_from_elements_at_0_K_eV": {"Mg": -1.86, "La": -4.52}, "in_equilibrium_with": ["the phases into which the crystal would decompose, in its place", "solid LaTe₂ from the Materials Project", "solid Sb₈Te₉", "solid Sb₂Te₃ from the Materials Project", "solid MgTe from the Materials Project"]}}, "ground_state": {"method": "r²SCAN+rVV10", "program": "our DFT code", "energy_above_hull_meV_per_atom": 33, "magnetic_order": "none"}, "notes_on_the_results": {"notes": ["Aligned by the mean electrostatic potential, HSE06's valence-band top lies 0.13 eV below r²SCAN+rVV10's, and its conduction-band bottom 0.11 eV above r²SCAN+rVV10's, whose gap is 0.59 eV with the supercell's settings. These values leave out spin–orbit coupling, which narrows the ground state's gap by 0.18 eV. Unless it is said below, a deep level stays put while those edges move, so its depth changes by that edge's shift.", "The level (0/−1) is shallow: no deeper state of its hole was found by a search that began in PBEsol, and a hydrogen-like model with a calculated band mass of 0.64 free-electron masses binds it by under 0.01 eV. No positive state was found to be stable in the gap (though the crossing (+1/−1) lies only 0.11 eV inside the valence band).", "At a charge of −1, it has 5 Te at 2.89 to 3.26 Å, where La had 8 Te at 3.25 to 3.40 Å (of which 3 Te are now 3.56 to 4.03 Å away), and lies 0.7 Å off the site.", "At a charge of +1 it or the atoms near it can rearrange, but the best such structure that was found misses being stable by 0.23 eV where it comes nearest: it has 5 Te at 2.85 to 3.06 Å, where La had 8 Te at 3.25 to 3.40 Å (of which 3 Te are now 3.95 to 4.17 Å away), and lies 0.9 Å off the site.", "These energies put the crystal 33 meV per atom above its competing phases of other formulas, so it is taken as level with them, which narrows the chemical potentials' range or fixes them.", "The remaining notes are on the crystal's structure and ground state.", "The ground state's band edges weren't searched for again with spin–orbit coupling, so its gap with that may be too wide."]}, "run_times": {"this_property": ["Our DFT code, r²SCAN single point (20 atoms, 18 k-points): 24 s on 4 vCPUs (AMD EPYC).", "Our DFT code, r²SCAN single point (20 atoms, 56 k-points): 14 s on 16 vCPUs (AMD EPYC).", "Our DFT code, r²SCAN single point with band energies, 5 runs (20 atoms): from 13 s (36 k-points, bands at 4 k-points) to 44 s (40 k-points, bands at 86 k-points) on 16 vCPUs, summing to 2.1 min.", "Our DFT code, HSE06 single point with band energies (20 atoms, 18 k-points, bands at 3 k-points): 3.8 min on 32 vCPUs (Intel Xeon).", "Our DFT code, r²SCAN DFPT Γ-point phonons, permittivity and Born charges with their ground state (20 atoms, 56 k-points, 312-point k-mesh for the density and further k-points of its own for the field's response): 5.5 min on 32 vCPUs (AMD EPYC).", "pydefect, finite-size charge corrections, 8 runs: 2 to 3 s each on 4 vCPUs (AMD EPYC), summing to 22 s.", "Its runs, timed or not, include those on the perfect crystal, and any on an element, but not those behind its hull of competing phases."]}}